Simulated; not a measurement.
{"formula": "SrSn2Ge2", "space_group": "P-3m1", "property": "relaxed structure and formation energy", "method": {"name": "r²SCAN", "program": "dft", "known_error": "On alloys and other crystals with few anions or none in our tests, it missed measured formation enthalpies by 0.05 eV per atom and volumes by 1.5% on average. Its competing phases and elements may have used any of our builds. Put on one zero, their energies agreed within 0.13 meV per atom in nine of ten, but about one magnetic run in fifty ended in another state."}, "notes": ["A learned potential took the relaxation's first steps, and DFT finished it. No distortion of lower symmetry was looked for, except any that an order of spins or orbitals brings, so the crystal may be unstable against one.", "The values with spin–orbit coupling rest on a further run, with no atom moved. All the others leave it out.", "The hull is built from a list of measured and predicted phases of these elements, in the same method. Most of those were relaxed by a learned potential and then loosely by DFT, which in a few left the potential's cell as it was.", "The states at the Fermi level are averaged over about 0.1 eV.", "The formation energy is relative to fcc Sr (ferromagnetic in r²SCAN, unlike the real metal; the moments lower that metal by about 8 meV per Sr atom), grey Sn and diamond Ge.", "Our list of phases has no other structure of this formula, so none was compared.", "r²SCAN puts grey tin, the reference for Sn, about 0.1 eV per atom too far below white tin, the metal (against the real difference in Mehl et al., arXiv:2010.07168). So a metal's formation energy can be about 0.1 eV too high for each Sn atom, as our fit to measured intermetallics also finds, with a wide scatter. That changes its energy above the hull only where elemental Sn is a competing phase."], "values": {"formation_energy_eV_per_atom": -0.258, "energy_above_hull_meV_per_atom": 105, "cohesive_energy_eV_per_atom": 3.47, "band_gap_eV": 0.0, "states_at_fermi_level_per_eV_per_atom": 0.22, "unenhanced_sommerfeld_coefficient_mJ_per_K2_per_mol_of_atoms": 0.53, "density_g_per_cm3": 5.56, "volume_Å3_per_atom": 28.11, "magnetic_order": "none", "formation_energy_with_spin_orbit_eV_per_atom": -0.256, "band_gap_with_spin_orbit_eV": 0.0, "states_at_fermi_level_with_spin_orbit_per_eV_per_atom": 0.22, "dimensions_of_bonding": 3, "is_polar": false, "nearest_neighbours_Å": {"Sn–Ge": 2.72, "Sr–Ge": 3.31}, "neighbours": {"Sr": "6 Ge at 3.31 Å and 6 Sn at 3.72 Å", "Sn": "4 Ge (1 at 2.72 and 3 at 2.87 Å), 3 Sn at 3.46 Å and 3 Sr at 3.72 Å", "Ge": "4 Sn (1 at 2.72 and 3 at 2.87 Å) and 3 Sr at 3.31 Å"}, "lowest_mixture_of_other_formulas": [{"formula": "SrSn2", "space_group": "P6_3mc", "share_of_atoms": 0.6, "formation_energy_eV_per_atom": -0.604, "structure_is_by_analogy": true}, {"formula": "Ge", "share_of_atoms": 0.4}], "energy_above_that_mixture_meV_per_atom": 105}, "structure": {"cell": {"a": 4.825, "c": 6.972}, "sites": [["Sr", "1a", 0, 0, 0], ["Sn", "2d", "1/3", "2/3", 0.3533], ["Ge", "2d", "1/3", "2/3", 0.7438]], "relaxed_in": "r²SCAN", "before_relaxation": {"source": "a calculated one from the Alexandria database", "space_group": "P-3m1", "cell": {"a": 4.861, "c": 6.972}, "sites": [["Sr", "1a", 0, 0, 0], ["Sn", "2d", "1/3", "2/3", 0.3516], ["Ge", "2d", "1/3", "2/3", 0.7489]]}}, "notes_on_the_results": {"notes": ["No moments survive from a start with parallel spins."]}, "run_times": {"relaxation_and_ground_state": ["The learned potential PET-MAD, first guess at the structure, which DFT may not use (5 atoms): 11 s on 4 vCPUs (AMD EPYC).", "r²SCAN single point, 4 runs (5 atoms): from 6 s (288 k-points, light settings) to 10 s (288 k-points, spin-polarised, light settings) on 4 vCPUs (AMD EPYC), summing to 34 s.", "r²SCAN relaxation (5 atoms, 288 k-points, 7 steps): 15 s on 4 vCPUs (AMD EPYC).", "r²SCAN relaxation (5 atoms, 700 k-points, 4 steps): 8 s on 16 vCPUs (AMD EPYC).", "r²SCAN single point with band energies (5 atoms, 384 k-points, bands at 195 k-points): 13 s on 4 vCPUs (AMD EPYC).", "r²SCAN single point with density of states (5 atoms, 144 k-points, 1,152-point k-mesh for the density of states): 9 s on 4 vCPUs (AMD EPYC).", "r²SCAN+SOC single point with density of states (5 atoms, 144 k-points, 1,152-point k-mesh for the density of states): 13 s on 16 vCPUs (AMD EPYC).", "Together these used 11 vCPU-minutes."]}}